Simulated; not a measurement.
{"formula": "BaPd(NO2)4·H2O", "space_group": "P2_1/c", "property": "band gap", "method": {"name": "HSE06, without phonons or spin–orbit coupling, but for the values that name the coupling", "program": "dft", "known_error": "We have no test on such crystals, and in our tests on nine compounds of Pd, Pt or Ir without moments, none an oxide, fluoride or chloride, HSE06 missed the measured gap by 0.3 eV on average, either way."}, "notes": ["If this gap lies between the filled and the empty d levels of Pd, excitations within that shell can absorb light far below it.", "HSE06's band edges were sought on its k-mesh, at points where the ground state's bands lie at or near their edges, and where its own levels pointed to a narrower gap. So a place that symmetry doesn't fix is usually taken from those bands, and is only rough.", "Coordinates of k are in the reciprocal axes of the conventional cell."], "caution": "The crystal's structure or ground state is in some doubt; see the notes after the results.", "structure": {"cell": {"a": 10.621, "b": 7.545, "c": 14.119, "beta": 128.98}, "sites": [["Ba", "4e", 0.1953, 0.0861, 0.3162], ["Pd", "4e", 0.3685, 0.6036, 0.2465], ["N", "4e", 0.1694, 0.588, 0.2371], ["N", "4e", 0.2429, 0.5246, 0.0693], ["N", "4e", 0.4352, 0.1196, 0.2468], ["N", "4e", 0.4919, 0.1972, 0.0799], ["H", "4e", 0.0882, 0.0491, 0.9794], ["H", "4e", 0.1472, 0.6311, 0.4713], ["O", "4e", 0.055, 0.5515, 0.4264], ["O", "4e", 0.1102, 0.7246, 0.2441], ["O", "4e", 0.1015, 0.0548, 0.7206], ["O", "4e", 0.1933, 0.1282, 0.5354], ["O", "4e", 0.2317, 0.6315, -0.0025], ["O", "4e", 0.3219, 0.0135, 0.1854], ["O", "4e", 0.3737, 0.1156, -0.0052], ["O", "4e", 0.4338, 0.2326, 0.3095], ["O", "4e", 0.4811, 0.6501, 0.9374]], "relaxed_in": "r²SCAN", "starting_structure": "a calculated one from the Materials Project"}, "values": {"band_gap_eV": 3.86, "gap_type": "indirect, but nearly direct", "valence_top_at": "near k = (0.3, 0, −0.1)", "conduction_bottom_at": "near k = (0.06, 0, −0.23)", "least_direct_gap_eV": 3.87, "least_direct_gap_at": "Γ", "band_gap_with_spin_orbit_eV": 3.84}, "ground_state": {"method": "r²SCAN", "program": "dft", "energy_above_hull_meV_per_atom": 90, "band_gap_eV": 2.38, "magnetic_order": "none"}, "notes_on_the_results": {"notes": ["At their nearest, the two edges' k-points lie 0.21 Å⁻¹ apart.", "The gap with spin–orbit coupling is HSE06's, less the 0.02 eV that the coupling takes from the gap in r²SCAN on this structure.", "The remaining notes are on the crystal's structure and ground state.", "The crystal's relaxation moved far from the starting structure."]}, "run_times": {"this_property": ["HSE06 single point with band energies (68 atoms, 12 k-points, bands at 9 k-points): 90 s on 32 vCPUs (Intel Xeon).", "r²SCAN+SOC single point with band energies (68 atoms, 12 k-points, with a search for the band edges over many further k-points): 85 s on 16 vCPUs (Intel Xeon).", "Together these used 71 vCPU-minutes.", "Of these, the runs added for a study of the band edges with spin–orbit coupling (methods run: r²SCAN+SOC) used 23 vCPU-minutes.", "A calculation may also rest on runs that weren't added for it."]}}